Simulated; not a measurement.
{"formula": "SrNi4C2", "space_group": "Cmmm", "property": "electric field gradients and quadrupole couplings", "method": {"name": "r²SCAN", "program": "our DFT code", "known_error": "In our tests on 74 crystals, 83 quadrupole couplings of various elements lay typically 10% from the measured ones, and within 25% four times in five, though small ones can be far off."}, "notes": ["The gradients are for atoms at rest. Vzz is the tensor's principal value of largest size. A coupling is the size of eQVzz/h, for the isotope's tabulated quadrupole moment Q (Stone, IAEA, INDC(NDS)-0833, 2021). A site's number counts its element's sites in the structure's order."], "caution": "Some of these results are doubtful; see the notes after them.", "structure": {"cell": {"a": 3.521, "b": 13.766, "c": 3.536}, "sites": [["Sr", "2a", 0, 0, 0], ["Ni", "4i", 0, 0.318, 0], ["Ni", "4j", 0, 0.1839, 0.5], ["C", "4j", 0, 0.3654, 0.5]], "relaxed_in": "r²SCAN", "starting_structure": "a calculated one from the Alexandria database"}, "values": {"sites": {"Sr": {"Vzz_1e21_V_per_m2": -10.6, "asymmetry": 0.01, "isotope": "87Sr", "quadrupole_coupling_size_MHz": 78.0, "highest_NQR_line_MHz": 13.0}, "Ni1": {"Vzz_1e21_V_per_m2": 1.47, "asymmetry": 0.31, "Vzz_axis": "along c", "isotope": "61Ni", "quadrupole_coupling_size_MHz": 5.77, "highest_NQR_line_MHz": 2.93}, "Ni2": {"Vzz_1e21_V_per_m2": -1.41, "asymmetry": 0.81, "Vzz_axis": "along c", "isotope": "61Ni", "quadrupole_coupling_size_MHz": 5.51, "highest_NQR_line_MHz": 3.04}, "C": {"Vzz_1e21_V_per_m2": 1.96, "asymmetry": 0.02}}}, "ground_state": {"method": "r²SCAN", "program": "our DFT code", "energy_above_hull_meV_per_atom": 119, "magnetic_order": "none"}, "notes_on_the_results": {"notes": ["By Löwdin's projections, Ni1's d orbitals hold 8.76 electrons, and dxy + dx²−y² − (dxz + dyz)/2 − dz² is +0.35, with z along the axis of Vzz; Ni2's d orbitals hold 8.75 electrons, and dxy + dx²−y² − (dxz + dyz)/2 − dz² is −0.18, with z along the axis of Vzz. These counts move charge from anions to cations, so they compare only between sites with like neighbours, and to about 0.03 electron. A positive imbalance makes Vzz more positive, but uneven p orbitals, which aren't counted, often outweigh it.", "The gradient at Ni1 and Ni2 is less sure than the known error says. In our repeats of gradients over 0.3 × 10²¹ V/m² that passed our other checks, our DFT code's and VASP's sizes differed by over a quarter at 17 of 48 sites of Ni and 12 of 44 of Ir, against 4% of all others.", "At Sr and C, a coarser mesh of k-points may change the gradient by up to a quarter, or by 0.04 × 10²¹ V/m² where it is small.", "Where the asymmetry is near 1, Vzz's sign and axis say little."]}, "run_times": {"this_property": ["Our DFT code, r²SCAN single point with electric field gradients, 2 runs (7 atoms): 11 s (2,160 k-points) and 21 s (4,608 k-points) on 16 vCPUs (AMD EPYC).", "Our DFT code, r²SCAN single point (7 atoms, 1,050 k-points): 21 s on 4 vCPUs (AMD EPYC).", "Together these used 9.9 vCPU-minutes."]}}